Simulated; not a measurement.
{"formula": "BaMgZn2Ga", "space_group": "Imm2", "property": "optical response and colour of a metal", "method": {"name": "r²SCAN", "program": "dft", "known_error": "In our tests on 21 metals, its reflectance near 633 nm missed the measured one by 4 percentage points in the median, but by 19 to 28 in copper, TiN and AuAl₂, and in an earlier test by 38 in VN."}, "notes": ["The spectrum is that of independent particles, without local fields or spin–orbit coupling. The free electrons' damping isn't calculated, but taken as 0.1 eV. The transitions between bands are smeared by 0.1 eV, and their lifetimes, which would smooth peaks and dips, are left out.", "A reflectance is a flat surface's at normal incidence, and the colour is that of its mirror reflection in daylight. They and ε are means over polarisations. The film is free-standing and has that mean ε, and the sunlight is AM1.5G. The sphere is far smaller than the wavelength, and a value for a range is a mean over photon energy. The dip is the lowest clear local minimum from 390 to 750 nm, and its place is only rough.", "The lowest plasmon is taken as the first energy at which ε₁ rises through zero with an ε₂ under 2, or under 5 if that zero is sharp. The strongest peak of energy loss can lie far higher. Over 8 eV ε₁ often grazes zero, so the plasmon can be many eV wide, and another zero could have counted. Its energy hasn't been tested against measurement."], "structure": {"cell": {"a": 4.579, "b": 4.647, "c": 11.145}, "sites": [["Ba", "2a", 0, 0, 0], ["Mg", "2b", 0, 0.5, 0.2531], ["Zn", "2a", 0, 0, 0.6159], ["Zn", "2b", 0, 0.5, 0.7554], ["Ga", "2a", 0, 0, 0.3815]], "relaxed_in": "r²SCAN", "starting_structure": "a calculated one from the Alexandria database"}, "values": {"unscreened_plasma_energy_of_free_electrons_eV": 4.44, "least_unscreened_plasma_energy_over_polarisations_eV": 4.05, "polarisation_of_plasmon_and_onset": "along c", "lowest_plasmon_eV": 10.77, "interband_onset_eV": null, "reflectance_percent": {"450 nm": 53, "550 nm": 55, "633 nm": 55, "650 nm": 55}, "permittivity_at_633_nm": {"ε1": -1.3, "ε2": 17}, "dip_in_reflectance": {"wavelength_nm": 420, "reflectance_percent": 51}, "interband_ε2": {"0.5 eV": 46, "0.75 eV": 35, "1 eV": 32, "1.25 eV": 26, "1.5 eV": 17, "2 eV": 17, "3 eV": 12, "5 eV": 3.9}, "plasmonic_quality_−ε1/ε2_at_633_nm": 0.07, "colour_CIELAB": {"L*": 79, "a*": -3, "b*": 1, "C*": 3}, "sunlight_absorbed_by_an_opaque_piece_percent": 40, "daylight_through_a_10_nm_film_percent": 24, "width_of_hyperbolic_range_eV": 0.0, "absorption_of_a_small_sphere_in_water_um2_per_um3": {"400 to 700 nm": 18, "700 to 1350 nm": 6.2}, "mean_interband_ε2_from_800_to_2500_nm": 30}, "ground_state": {"method": "r²SCAN", "program": "dft", "energy_above_hull_meV_per_atom": 60, "magnetic_order": "none"}, "notes_on_the_results": {"notes": ["The free electrons' plasma energy is 4.44 eV (4.2 along a, 4.0 along b and 5.0 along c). The plasmon is given for light polarised along c, where the crystal conducts best. With the transitions between bands, the lowest plasmon lies at 10.77 eV, where that polarisation's ε₁ rises through zero and ε₂, with the free electrons' part, is 0.50.", "For light polarised along c, the ε₂ of the transitions between bands is already over 1 at 0.3 eV, the lowest energy that is looked at, so no onset is given. A clear window, in which it stays under 1 just above the plasmon, is looked for only where the plasmon lies under 5 eV.", "At 633 nm, by axis, ε is 1.8 + 22i along a, 2.0 + 18i along b and −7.7 + 12i along c. Depending on the polarisation, it reflects 54% along a, 50% along b and 61% along c, a contrast of 11 points.", "The absorption of a small sphere of it in water has no strong, clear peak between 0.5 and 5 eV, but rises to 137 μm² per μm³ by 5 eV. The sphere's plasmon needs ε₁ near −3.5 and a small ε₂.", "From 1.63 eV to 2.24 eV, ε₁ is negative for one polarisation and positive for another, and that is the widest of several such stretches. But to count as hyperbolic it has to be larger in size than ε₂ in both, and no such range is 0.05 eV wide. Within that stretch it comes nearest at 1.76 eV, where ε is 4.7 + 18i along a, 1.3 + 16i along b and −9.0 + 15i along c."]}, "run_times": {"this_property": ["r²SCAN single point with independent-particle optics (5 atoms, 480 k-points, 240-point k-mesh for the optics, 69 bands, k·p interpolation between the k-points): 54 s on 4 vCPUs (AMD EPYC)."]}}